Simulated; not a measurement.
{"formula": "V2O(PO4)", "space_group": "I4_1/amd", "property": "surface energy and work function", "of": {"face": "(1 1 0)", "terminations": ["V2O4, with OP at 0.95 Å beneath it as cut", "OP, with V2O4 at 0.95 Å beneath it as cut"]}, "method": {"name": "r²SCAN on a slab", "program": "dft", "known_error": "In our r²SCAN tests on four faces of Fe and Ni, work functions were 0.25 to 1.0 eV too low, and Fe's mean surface energy matched measurement; other magnets' are untested."}, "notes": ["The slab was started in the crystal's magnetic order, and no other was tried at the face.", "The surface stress is rough: in our test on one face of a metal, it went from 0.8 to 1.9 N/m with the mesh and the thickness.", "The moments are sizes, for each element's outermost atoms, however deep those lie. Each is within a sphere whose radius is about 0.4 of its atom's shortest bond, so a change in that bond at the face changes the value by that alone.", "The cut breaks 12.7 V–O (2.05 to 2.07 Å) and 4.2 P–O (1.53 Å) bonds per nm², for the two new faces together.", "The slab's two sides differ, so its energy and stress are their means, and any pair of numbers is in the order of the terminations.", "The slab's atoms weren't shaken in DFT, so any distortion that orders the orbitals at the face may have been missed. In our tests with a U on six faces whose ions have a choice of orbitals, shaking lowered two surface energies, by 12 and 23%.", "The slab is bare and stoichiometric. A learned potential (PET-OMat) chose its cut and starting positions, from which r²SCAN relaxed it, with its middle held. A reconstruction may have been missed, and no other thickness was tried.", "The remaining notes are on the crystal's structure and ground state.", "Without a U, r²SCAN can turn an insulating oxide or halide with moments into a metal.", "r²SCAN can give a metal moments that are too large, or that the real one lacks, and can choose the wrong order."], "caution": "Some of these results are doubtful; see the notes after them.", "structure": {"origin_choice": 2, "cell": {"a": 5.391, "c": 12.352}, "sites": [["V", "8c", 0, 0, 0], ["P", "4b", 0, 0.25, 0.375], ["O", "4a", 0, 0.75, 0.125], ["O", "16h", 0, 0.0114, 0.3074]], "relaxed_in": "r²SCAN", "starting_structure": "a calculated one from the Materials Project", "slab": {"atoms": 48, "thickness_A": 11.4, "surface_cell": {"a": 7.26, "b": 7.26, "gamma": 116.6}}}, "values": {"mean_surface_energy_J_per_m2": 1.6, "work_function_eV": [3.79, 4.0], "mean_tensile_surface_stress_averaged_over_directions_N_per_m": 0.1, "outer_atoms_move_out_from_slab_middle_A": [{"O": {"least": -0.13, "greatest": 0.03}, "V": -0.25}, {"O": -0.19, "P": -0.04}], "moment_within_spheres_of_topmost_atoms_μB": [{"V": 1.78}, {"V": 1.53}], "their_moment_within_spheres_in_the_crystal_μB": [{"V": 1.91}, {"V": 1.91}]}, "ground_state": {"method": "r²SCAN", "program": "dft", "energy_above_hull_meV_per_atom": 0, "magnetic_order": "ferromagnetic"}, "notes_on_the_results": {"notes": ["In r²SCAN+U (U = 1 eV on V) the crystal is a metal. Here it's relaxed and cut without the U, which our slabs keep only for closed shells, or for magnets with a clear gap. The slab's d or f electrons may still have settled in other orbitals than the crystal's, which isn't checked directly.", "Another cut of this face gives 1.69 J/m².", "Another cut of this face gives 1.53 J/m²."]}, "run_times": {"this_property": ["The learned potential PET-OMat, first guess at the structure, which DFT may not use (16 atoms): 13 s on 4 vCPUs (AMD EPYC).", "The learned potential PET-OMat, screening and relaxations of candidate slabs, 3 runs (at most 96 atoms): from 3.3 min (1 face) to 11 min (12 faces) on 16 vCPUs (AMD EPYC), summing to 20 min.", "r²SCAN relaxation in a fixed cell, 7 runs (spin-polarised, cell with vacuum): from 2.6 min (48 atoms, 25 k-points, 10 steps) to 19 min (96 atoms, 20 k-points, 12 steps) on 16 vCPUs (AMD EPYC), summing to 48 min.", "r²SCAN single point, 12 runs (spin-polarised): from 46 s (16 atoms, 1,088 k-points) to 9.2 min (96 atoms, 55 k-points, cell with vacuum) on 16 vCPUs (AMD EPYC), summing to 40 min.", "r²SCAN single point (96 atoms, 48 k-points, spin-polarised, cell with vacuum): 7.4 min on 32 vCPUs (AMD EPYC).", "Together these used 33 vCPU-hours.", "These runs were for 7 cuts of its faces together."]}}